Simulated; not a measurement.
{"formula": "Ba4Sb2SiSe11", "space_group": "Cmc2_1", "property": "surface energy and band edges", "of": {"face": "(1 1 1)", "terminations": ["Se, with Sb (out of SbSe) at 0.27 Å and 2 Se at 1.06 Å beneath it as cut", "Se (out of SbSe), with 2 Ba at 1.09 Å beneath it as cut"]}, "method": {"name": "r²SCAN+rVV10 on a slab", "program": "dft"}, "notes": ["The cut isn't flat, but goes round some atoms.", "The cut breaks 10.0 Ba–Se (3.31 to 3.67 Å) and 1.2 Sb–Se (3.10 Å) bonds per nm², for the two new faces together.", "The slab's two sides differ, so its energy and stress are their means, and any pair of numbers is in the order of the terminations.", "The slab is bare and stoichiometric. A learned potential (PET-OMat) chose its cut.", "The values leave out spin–orbit coupling.", "The remaining notes are on the crystal's structure and ground state.", "The gap in r²SCAN+rVV10 is typically 20 to 30% too narrow, by our tests."], "caution": "Some of these results are doubtful; see the notes after them.", "values": {"mean_surface_energy_J_per_m2": null, "ionisation_energy_eV": null, "electron_affinity_eV": null}, "structure": {"cell": {"a": 9.426, "b": 25.614, "c": 8.781}, "sites": [["Ba", "8b", 0.2456, 0.0384, 0], ["Ba", "8b", 0.247, 0.2904, 0.2633], ["Sb", "4a", 0, 0.1489, 0.3315], ["Sb", "4a", 0, 0.3551, 0.8311], ["Si", "4a", 0, 0.4206, 0.1725], ["Se", "4a", 0, 0.0299, 0.2838], ["Se", "4a", 0, 0.0538, 0.6553], ["Se", "4a", 0, 0.1162, 0.8557], ["Se", "4a", 0, 0.2335, 0.4911], ["Se", "4a", 0, 0.268, 0.9726], ["Se", "4a", 0, 0.3753, 0.3922], ["Se", "4a", 0, 0.4941, 0.7445], ["Se", "8b", 0.191, 0.4003, 0.0245], ["Se", "8b", 0.2179, 0.164, 0.1578]], "relaxed_in": "r²SCAN+rVV10", "starting_structure": "a calculated one from the Materials Project", "slab": {"atoms": 108, "thickness_A": 18.7, "surface_cell": {"a": 12.88, "b": 13.65, "gamma": 104.6}}}, "ground_state": {"method": "r²SCAN+rVV10", "program": "dft", "energy_above_hull_meV_per_atom": 0, "magnetic_order": "none"}, "notes_on_the_results": {"notes": ["As cut, the slab has an electric field inside, from a polar cut or from charge that passes between its sides, and it wasn't relaxed. Another termination of this face needn't have one. Such a field tilts a slab's levels, and makes its energy depend on its thickness. So its figures are unreliable, and none is given as a value."], "on_the_method": {"known_error": "None applies, since it gives no value."}}, "run_times": {"this_property": ["The learned potential PET-OMat, first guess at the structure, which DFT may not use (36 atoms): 10 s on 4 vCPUs (AMD EPYC).", "The learned potential PET-OMat, screening and relaxations of candidate slabs, 4 runs: from 1.7 min (at most 128 atoms, 1 face) to 11 min (at most 128 atoms, 13 faces) on 16 vCPUs, summing to 21 min.", "r²SCAN+rVV10 single point, 15 runs: from 17 s (36 atoms, 4 k-points, cell with vacuum) to 9.7 min (108 atoms, 20 k-points, cell with vacuum) on 16 vCPUs (AMD EPYC), summing to 28 min.", "r²SCAN+rVV10 relaxation in a fixed cell, 6 runs (4 k-points, cell with vacuum): from 41 s (36 atoms, 7 steps) to 4.2 min (108 atoms, 9 steps) on 16 vCPUs, summing to 14 min.", "r²SCAN+rVV10 single point with band energies, 5 runs: from 19 s (36 atoms, 15 k-points, bands at 1 k-point) to 8.3 min (108 atoms, 6 k-points, bands at 14 k-points, cell with vacuum) on 16 vCPUs (AMD EPYC), summing to 19 min.", "HSE06 single point with band energies (36 atoms, 9 k-points, bands at 4 k-points): 4.0 min on 32 vCPUs (Intel Xeon).", "HSE06 single point (36 atoms, 4 k-points, cell with vacuum): 2.0 min on 16 vCPUs (AMD EPYC).", "Together these used 25 vCPU-hours.", "These runs were for 4 cuts of its faces together."]}}